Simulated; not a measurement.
{"formula": "Ag2GeSiSe4", "space_group": "Pmn2_1", "property": "electric field gradients and quadrupole couplings", "method": {"name": "r²SCAN+rVV10", "program": "dft", "known_error": "In our tests on 74 crystals, 83 quadrupole couplings of various elements lay typically 10% from the measured ones, and within 25% four times in five, though small ones can be far off."}, "notes": ["The gradients are for atoms at rest. Vzz is the tensor's principal value of largest size. A coupling is the size of eQVzz/h, for the isotope's tabulated quadrupole moment Q (Stone, IAEA, INDC(NDS)-0833, 2021). A site's number counts its element's sites in the structure's order.", "The remaining notes are on the crystal's structure and ground state.", "r²SCAN+rVV10 puts Cu's and Ag's filled d levels too high, so such a compound's gap is typically 0.6 to 1.1 eV too narrow, and can close."], "caution": "Some of these results are doubtful; see the notes after them.", "structure": {"cell": {"a": 9.203, "b": 6.712, "c": 6.356}, "sites": [["Ag", "4b", 0.253, 0.2, 0], ["Ge", "2a", 0, 0.2827, 0.4635], ["Si", "2a", 0, 0.6548, 0.9952], ["Se", "2a", 0, 0.3349, 0.8665], ["Se", "2a", 0, 0.6455, 0.3615], ["Se", "4b", 0.2101, 0.8092, 0.9084]], "relaxed_in": "r²SCAN+rVV10", "starting_structure": "a calculated one from the Alexandria database"}, "values": {"sites": {"Ag": {"Vzz_1e21_V_per_m2": 4.08, "asymmetry": 0.87}, "Ge": {"Vzz_1e21_V_per_m2": -7.15, "asymmetry": 0.37, "Vzz_axis": "at 25° to its shortest bond (to Se)", "isotope": "73Ge", "quadrupole_coupling_size_MHz": 33.9, "highest_NQR_line_MHz": 5.58}, "Si": {"Vzz_1e21_V_per_m2": 1.34, "asymmetry": 0.83}, "Se1": {"Vzz_1e21_V_per_m2": 20.0, "asymmetry": 0.7}, "Se2": {"Vzz_1e21_V_per_m2": -19.9, "asymmetry": 0.77}, "Se3": {"Vzz_1e21_V_per_m2": 25.8, "asymmetry": 0.03}}}, "ground_state": {"method": "r²SCAN+rVV10", "program": "dft", "energy_above_hull_meV_per_atom": 54, "magnetic_order": "none"}, "notes_on_the_results": {"notes": ["By Löwdin's projections, Ge's p orbital along the axis of Vzz holds 0.73 electrons, and the two across it 0.62 each on average. These counts move charge from anions to cations, so they compare only between sites with like neighbours, and to about 0.03 electron. In our tests an imbalance of under 0.2 electron followed the gradient poorly.", "Where the asymmetry is near 1, Vzz's sign and axis say little."]}, "run_times": {"this_property": ["r²SCAN+rVV10 single point with electric field gradients (16 atoms, 96 k-points): 40 s on 4 vCPUs (AMD EPYC).", "r²SCAN+rVV10 single point (16 atoms, 96 k-points): 72 s on 4 vCPUs (AMD EPYC).", "Together these used 7.5 vCPU-minutes."]}}